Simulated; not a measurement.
{"fragment": "Si2Cl6", "formula": "Si2Cl6", "covered_by": "Ir*, 30 in the cell, or 19.1 a nm²", "face": "IrSi(011)", "about": "Part of a network of reactions for the thermal atomic layer deposition of IrSi on itself. The slab was cut from the crystal at rev-vdW-DF2's lattice (a = 5.556, b = 3.295, c = 6.265 Å), and is 7.4 Å thick, with its lowest 50% of atoms held and Si outermost. In rev-vdW-DF2 it had the lowest surface energy, by only 1 to 3%, of 38 endings of 9 low-index faces that aren't polar, each in its smallest cell, at chemical potentials midway between those of the film's equilibria with its two neighbouring solids. In rev-vdW-DF2's tests of this slab with Cl, CO and an adatom, a finer k-mesh than the energies' moved an energy of adsorption by up to 0.03 eV (1.6%), and more held layers by 0.07 eV (4.1%), where the percentages are of those energies' mean size.", "method": "Plane-wave PAW DFT in our DFT code. rev-vdW-DF2 made the structures and vibrations, from starts that learned potentials proposed, and r²SCAN+rVV10, optB88-vdW and RPBE are single points on those structures. optB88-vdW is close kin to rev-vdW-DF2, so their agreement shows little. RPBE has no dispersion, so it binds large fragments too weakly, to the slab and to each other. A star marks what is adsorbed. Energies are electronic, with no zero-point energy unless they say so. PET-MAD ran with D3 dispersion. The slab is Ir48Si48, with its lowest 48 atoms held, in a cell of 1.57 nm² by 30 Å, with a dipole correction. Its k-mesh is 2×2 shifted for structures and 2×2 shifted for energies, which are extrapolated from a Gaussian smearing of 0.2 eV. Each energy had a search for lower electronic states. rev-vdW-DF2's also tested for a magnet, and the other methods have spin only where it found one. In a bond or a structure the slab's atoms are marked (s) and the layer's (l), and z is from the slab's highest atom under the layer alone. Atoms count as bonded within 1.22 times the sum of their covalent radii plus 0.1 Å, and hollows of different stacking aren't told apart. Wavenumbers are with the slab held still, so by the reduced mass the stretch of a bond to one of its atoms is too low, by up to about half where that atom is much the lighter. The layer is held still too, so the stretch of a heavy atom's bond to one of its light atoms can be several times too low. The layer serves as the surface. Its atoms stay near their places in the lowest arrangement found in which all touch the slab, and none of the slab's moves by over about 1.8 Å. Each energy is taken against that layer alone. Whatever the equation names is added to the whole layer. Whether such a layer would form, or last at a process's temperature, isn't tested here.", "the_layer_alone_in_rev-vdW-DF2": {"copies_by_their_bonds": {"Ir to 1 Si": 10, "Ir to 1 Ir and 2 Si": 6, "no bond to the slab": 4, "Ir to 1 Ir": 2, "Ir to 1 Ir and 1 Si": 2, "Ir to 2 Ir and 1 Si": 2, "Ir to 4 Ir and 2 Si": 2, "Ir to 4 Ir and 3 Si": 2}, "contacts_of_bonding_length_between_copies": {"Ir–Ir": 92}}, "known_errors": ["Against 9 binding energies of H, O and small molecules on Ru, Rh and Ir, derived from measurements, the mean absolute error was 0.33 eV (29% of the mean size) in rev-vdW-DF2, 0.49 (43%) in r²SCAN+rVV10, 0.33 (29%) in optB88-vdW and 0.29 (25%) in RPBE. In rev-vdW-DF2, all of them were too strong. RPBE's error is mostly that of NH₃ and two alkanes, which it binds too weakly or not at all. In rev-vdW-DF2, 7 differences between them of over 0.2 eV (0.61 on average) were 25% off, and 100% had the right sign. So rev-vdW-DF2 missed our pass mark (0.2 eV and 25%, with differences under 50% off and 85% right in sign). Trends between faces are barely tested. No measured case had a halogen, a precursor or a large ligand, or was on Mo or a compound.", "That check is of clean faces. Among spectators only two values were checked, water's binding among O on Ru and CO's barrier to burning among O on Rh (with 0.44 of a layer, against the measured 0.5), and the mean absolute error was 0.18 eV (20% of the mean size) in rev-vdW-DF2, 0.33 (37%) in r²SCAN+rVV10, 0.18 (21%) in optB88-vdW and 0.27 (30%) in RPBE. These are too few for a pass.", "A lower arrangement may exist. A fragment that is no step's reactant has seldom had such a start.", "Of 161 random states and tops on covered faces, a search twice as long from another seed found one lower by over 0.1 eV for 29 (18%), by 1.12 eV at most, and only a higher one for 25. It found one for 1 of the 2 that had none.", "In 14 random cases with no spin in the narrower cells, VASP's r²SCAN+rVV10 gave the saddles' heights over their two ends within 0.008 eV of this program's on average (1.0% of their mean size), and 0.04 eV at worst."], "search": "The learned potential PET-MAD relaxed 112 starts, and then 96 changes to the lowest. The starts brought the free molecule down onto the layer, so a lower form may lie behind a barrier. Another learned potential relaxed the lowest again, with more starts. DFT relaxed 5 of the proposed structures.", "reaction": "Si2Cl6(g) → Si2Cl6*", "its_energy_eV": {"covered": {"rev-vdW-DF2": -0.85, "r²SCAN+rVV10": -1.13, "optB88-vdW": -0.9, "RPBE": 0.62, "range": "1.75 eV, 200% of their mean size (0.28 eV without RPBE)", "signs": "differ, but only by RPBE's"}, "clean": {"rev-vdW-DF2": -0.56, "r²SCAN+rVV10": -0.66, "optB88-vdW": -0.72, "RPBE": 0.4}}, "rise_from_the_clean_face_eV": {"rev-vdW-DF2": -0.29, "r²SCAN+rVV10": -0.47, "optB88-vdW": -0.18, "RPBE": 0.22, "range": "0.69 eV, 238% of their mean size (0.29 eV without RPBE)", "signs": "differ, but only by RPBE's"}, "in_rev-vdW-DF2": {"bonded": "Cl to 1 Ir (×2)", "bonded_on_the_clean_face": "no bond to the slab", "bonds_to_the_slab_Å": {"Cl3–Ir(l)": [2.55], "Cl6–Ir(l)": [2.63]}, "own_bonds_Å": {"Cl1–Si2": 2.05, "Si2–Cl3": 2.09, "Si2–Cl4": 2.05, "Si2–Si5": 2.36, "Si5–Cl6": 2.07, "Si5–Cl7": 2.04, "Si5–Cl8": 2.05}, "bader_charge_e": 0.1, "bader_charges_e": {"Cl1": -0.7, "Si2": 2.08, "Cl3": -0.65, "Cl4": -0.7, "Si5": 2.17, "Cl6": -0.67, "Cl7": -0.71, "Cl8": -0.71}, "work_function_eV": {"the_layer_alone": 5.57, "with_it": 4.82}, "wavenumbers_cm-1": "18 26 29 46 55 58 64 77 86 115 123 137 163 179 186 199 219 316 417 516 537 564 573 584", "structure_Å": "Cl1 0.00 0.00 7.62; Si2 -0.91 -0.14 5.79; Cl3 -0.27 1.55 4.74; Cl4 -0.26 -1.85 4.87; Si5 -3.24 -0.10 6.14; Cl6 -4.24 -1.32 4.79; Cl7 -3.94 1.81 6.05; Cl8 -3.61 -0.89 7.99; Ir(l) -1.37 1.43 2.43; Ir(l) -3.44 -0.24 2.53"}, "notes": ["Si2Cl6* is bound differently on the clean face (no bond to the slab), so the two faces' values are of unlike states."], "doubts": ["Some of these results are doubtful; see the notes after them."], "notes_on_the_results": {"doubts": ["Si2Cl6* moves distant atoms of the slab or the layer by up to 0.67 Å, so its energy may include a change of the face itself."]}, "run_times": ["a search for a fragment's layers with the learned potential PET-MAD (132 atoms): 4,849 s on 16 vCPUs (AMD EPYC).", "anneals by molecular dynamics, and relaxations with a learned potential, and not DFT (126 atoms): 136 s on one shared H100.", "relaxations with a learned potential, and not DFT, 2 runs (126 to 134 atoms): 2 to 17 s each on one shared H100.", "rev-vdW-DF2 relaxation of a slab in our DFT code, 10 runs (126 to 134 atoms): 385 to 1,132 s each on 16 vCPUs (AMD EPYC, Intel Xeon).", "rev-vdW-DF2 single point on a slab in our DFT code, with a search for lower electronic states, 5 runs (126 to 134 atoms): 89 to 831 s each on 16 vCPUs (AMD EPYC, Intel Xeon).", "a search for a fragment's poses with the learned potential PET-MAD (134 atoms): 977 s on 16 vCPUs (Intel Xeon).", "r²SCAN+rVV10 single point on a slab in our DFT code, with a search for lower electronic states, 2 runs (126 to 134 atoms): 417 to 501 s each on 16 vCPUs (Intel Xeon).", "optB88-vdW single point on a slab in our DFT code, with a search for lower electronic states, 2 runs (126 to 134 atoms): 68 to 79 s each on 16 vCPUs (AMD EPYC).", "RPBE single point on a slab in our DFT code, with a search for lower electronic states, 2 runs (126 to 134 atoms): 46 to 79 s each on 16 vCPUs (AMD EPYC).", "rev-vdW-DF2 force constants of an adsorbate by finite differences in our DFT code, 2 runs (134 atoms): 1,038 to 1,365 s each on 16 vCPUs (AMD EPYC, Intel Xeon)."]}